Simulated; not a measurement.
{"fragment": "SiCl", "formula": "SiCl", "covered_by": "Si*, 16 in the cell, or 13.7 a nm²", "face": "CoSi(100)", "about": "Part of a network of reactions for the thermal atomic layer deposition of CoSi on itself. The slab was cut from the crystal at rev-vdW-DF2's lattice (a = 4.419 Å), and is 7.5 Å thick, with its lowest 50% of atoms held and Co and Si outermost. In rev-vdW-DF2 it had the lowest surface energy, by only 1 to 3%, of 29 endings of 6 low-index faces that aren't polar, each in its smallest cell, at chemical potentials midway between those of the film's equilibria with its two neighbouring solids. In rev-vdW-DF2's tests of this slab with Cl, CO and an adatom, a finer k-mesh than the energies' moved an energy of adsorption by up to 0.008 eV (0.5%), a wider cell (where the site was the same) by 0.005 eV (0.3%), and more held layers by 0.01 eV (0.7%), where the percentages are of those energies' mean size. The clean slab has no moment in rev-vdW-DF2, but r²SCAN+rVV10 has a magnetic state that is 20 meV an atom lower, which isn't used.", "method": "Plane-wave PAW DFT in our DFT code. rev-vdW-DF2 made the structures and vibrations, from starts that learned potentials proposed, and r²SCAN+rVV10, optB88-vdW and RPBE are single points on those structures. optB88-vdW is close kin to rev-vdW-DF2, so their agreement shows little. RPBE has no dispersion, so it binds large fragments too weakly, to the slab and to each other. A star marks what is adsorbed. Energies are electronic, with no zero-point energy unless they say so. PET-MAD ran with D3 dispersion. The slab is Co48Si48, with its lowest 48 atoms held, in a cell of 1.17 nm² by 25 Å, with a dipole correction. Its k-mesh is 2×2 shifted for structures and 3×3 for energies, which are extrapolated from a Gaussian smearing of 0.2 eV. Each energy had a search for lower electronic states. rev-vdW-DF2's also tested for a magnet, and the other methods have spin only where it found one. In a bond or a structure the slab's atoms are marked (s) and the layer's (l), and z is from the slab's highest atom under the layer alone. Atoms count as bonded within 1.22 times the sum of their covalent radii plus 0.1 Å, and hollows of different stacking aren't told apart. Wavenumbers are with the slab held still, so by the reduced mass the stretch of a bond to one of its atoms is too low, by up to about half where that atom is much the lighter. The layer is held still too, so the stretch of a heavy atom's bond to one of its light atoms can be several times too low. The layer serves as the surface. Its atoms stay near their places in the lowest arrangement found in which all touch the slab, and none of the slab's moves by over about 1.8 Å. Each energy is taken against that layer alone. Whatever the equation names is added to the whole layer. Whether such a layer would form, or last at a process's temperature, isn't tested here.", "the_layer_alone_in_rev-vdW-DF2": {"copies_by_their_bonds": {"Si to 1 Co and 1 Si": 6, "Si to 2 Co and 1 Si": 3, "Si to 1 Co": 2, "Si to 2 Co and 2 Si": 2, "Si to 1 Si": 2, "Si to 2 Co and 3 Si": 1}, "contacts_of_bonding_length_between_copies": {"Si–Si": 22}}, "known_errors": ["Against 9 binding energies of H, O and small molecules on Ru, Rh and Ir, derived from measurements, the mean absolute error was 0.33 eV (29% of the mean size) in rev-vdW-DF2, 0.49 (43%) in r²SCAN+rVV10, 0.33 (29%) in optB88-vdW and 0.29 (25%) in RPBE. In rev-vdW-DF2, all of them were too strong. RPBE's error is mostly that of NH₃ and two alkanes, which it binds too weakly or not at all. In rev-vdW-DF2, 7 differences between them of over 0.2 eV (0.61 on average) were 25% off, and 100% had the right sign. So rev-vdW-DF2 missed our pass mark (0.2 eV and 25%, with differences under 50% off and 85% right in sign). Trends between faces are barely tested. No measured case had a halogen, a precursor or a large ligand, or was on Mo or a compound.", "That check is of clean faces. Among spectators only two values were checked, water's binding among O on Ru and CO's barrier to burning among O on Rh (with 0.44 of a layer, against the measured 0.5), and the mean absolute error was 0.18 eV (20% of the mean size) in rev-vdW-DF2, 0.33 (37%) in r²SCAN+rVV10, 0.18 (21%) in optB88-vdW and 0.27 (30%) in RPBE. These are too few for a pass.", "A lower arrangement may exist. A fragment that is no step's reactant has seldom had such a start.", "Of 161 random states and tops on covered faces, a search twice as long from another seed found one lower by over 0.1 eV for 29 (18%), by 1.12 eV at most, and only a higher one for 25. It found one for 1 of the 2 that had none.", "In 14 random cases with no spin in the narrower cells, VASP's r²SCAN+rVV10 gave the saddles' heights over their two ends within 0.008 eV of this program's on average (1.0% of their mean size), and 0.04 eV at worst."], "search": "The learned potential PET-MAD relaxed 40 starts, and then 16 changes to the lowest. Another learned potential relaxed the lowest again, with more starts. DFT relaxed 5 of the proposed structures.", "reaction": "SiH4(g) + HCl(g) → SiCl* + 2.5 H2(g)", "its_energy_eV": {"covered": {"rev-vdW-DF2": -1.49, "r²SCAN+rVV10": -1.47, "optB88-vdW": -1.28, "RPBE": -1.03, "range": "0.46 eV, 35% of their mean size (0.21 eV without RPBE)", "signs": "agree"}, "clean": {"rev-vdW-DF2": -1.51, "r²SCAN+rVV10": -1.51, "optB88-vdW": -1.4, "RPBE": -0.83}}, "rise_from_the_clean_face_eV": {"rev-vdW-DF2": 0.03, "r²SCAN+rVV10": 0.05, "optB88-vdW": 0.12, "RPBE": -0.2, "range": "0.32 eV, of values near zero (0.09 eV without RPBE)", "signs": "differ, but only by RPBE's"}, "in_rev-vdW-DF2": {"bonded": "Si to 3 Si", "bonded_on_the_clean_face": "Si to 2 Co and 3 Si; Cl to 1 Co", "bonds_to_the_slab_Å": {"Si1–Si(l)": [2.35, 2.36, 2.36]}, "own_bonds_Å": {"Si1–Cl2": 2.09}, "bader_charge_e": -0.09, "bader_charges_e": {"Si1": 0.65, "Cl2": -0.74}, "work_function_eV": {"the_layer_alone": 4.54, "with_it": 4.7}, "wavenumbers_cm-1": "61 68 180 312 323 516", "structure_Å": "Si1 0.00 0.00 2.84; Cl2 0.61 0.38 4.80; Si(l) 0.72 -2.00 1.82; Si(l) -2.14 0.33 1.90; Si(l) 0.76 1.45 1.15"}, "doubts": ["Some of these results are doubtful; see the notes after them."], "notes_on_the_results": {"doubts": ["SiCl* moves distant atoms of the slab or the layer by up to 0.65 Å, so its energy may include a change of the face itself."]}, "run_times": ["a search for a fragment's layers with the learned potential PET-MAD (120 atoms): 4,148 s on 16 vCPUs (AMD EPYC).", "anneals by molecular dynamics, and relaxations with a learned potential, and not DFT (112 atoms): 157 s on one shared H100.", "relaxations with a learned potential, and not DFT, 2 runs (112 to 114 atoms): 2 to 12 s each on one shared H100.", "rev-vdW-DF2 relaxation of a slab in our DFT code, 10 runs (112 to 114 atoms): 81 to 322 s each on 16 vCPUs (AMD EPYC, Intel Xeon).", "rev-vdW-DF2 single point on a slab in our DFT code, with a search for lower electronic states, 4 runs (112 to 114 atoms): 29 to 812 s each on 16 vCPUs (AMD EPYC, Intel Xeon).", "a search for a fragment's poses with the learned potential PET-MAD (114 atoms): 187 s on 16 vCPUs (AMD EPYC).", "r²SCAN+rVV10 single point on a slab in our DFT code, with a search for lower electronic states, 2 runs (112 to 114 atoms): 515 to 573 s each on 16 vCPUs (Intel Xeon).", "optB88-vdW single point on a slab in our DFT code, with a search for lower electronic states, 2 runs (112 to 114 atoms): 57 to 139 s each on 16 vCPUs (AMD EPYC, Intel Xeon).", "RPBE single point on a slab in our DFT code, with a search for lower electronic states, 2 runs (112 to 114 atoms): 55 to 60 s each on 16 vCPUs (AMD EPYC, Intel Xeon).", "rev-vdW-DF2 force constants of an adsorbate by finite differences in our DFT code (114 atoms): 204 s on 16 vCPUs (AMD EPYC)."]}